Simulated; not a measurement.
{"formula": "MgBi", "space_group": "C2/m", "property": "relaxed structure and formation energy", "method": {"name": "r²SCAN+rVV10", "program": "dft"}, "notes": ["The values with spin–orbit coupling rest on a further run, with no atom moved. All the others leave it out.", "The hull is built from a list of measured and predicted phases of these elements, in the same method. Most of those were relaxed by a learned potential and then loosely by DFT, which in a few left the potential's cell as it was.", "Without spin–orbit coupling, which lowers free atoms of Tl, Pb, Bi and Po, the cohesive energy is too high.", "The states at the Fermi level are averaged over about 0.1 eV.", "The formation energy is relative to hcp Mg and rhombohedral Bi."], "values": {"formation_energy_eV_per_atom": -0.151, "energy_above_hull_meV_per_atom": 108, "cohesive_energy_eV_per_atom": 2.33, "band_gap_eV": 0.0, "states_at_fermi_level_per_eV_per_atom": 0.29, "unenhanced_sommerfeld_coefficient_mJ_per_K2_per_mol_of_atoms": 0.69, "density_g_per_cm3": 7.2, "volume_Å3_per_atom": 26.91, "magnetic_order": "none", "formation_energy_with_spin_orbit_eV_per_atom": -0.143, "band_gap_with_spin_orbit_eV": 0.0, "states_at_fermi_level_with_spin_orbit_per_eV_per_atom": 0.33, "dimensions_of_bonding": 3, "is_polar": false, "nearest_neighbours_Å": {"Mg–Bi": 3.0}, "neighbours": {"Mg": "6 Bi (2 at 3.00 and 4 at 3.08 Å) [octahedron, angles 76 to 104°]", "Bi": "6 Mg (2 at 3.00 and 4 at 3.08 Å) [octahedron, angles 76 to 104°]"}, "shortest_distances_of_other_pairs_Å": {"Mg–Mg": 3.76, "Bi–Bi": 3.76}, "lowest_mixture_of_other_formulas": [{"formula": "Mg3Bi2", "space_group": "P-3m1", "share_of_atoms": 0.833, "formation_energy_eV_per_atom": -0.31, "structure_is_from": "the Materials Project"}, {"formula": "Bi", "share_of_atoms": 0.167}], "energy_above_that_mixture_meV_per_atom": 108}, "structure": {"cell": {"a": 6.241, "b": 4.199, "c": 4.513, "beta": 114.49}, "sites": [["Mg", "2a", 0, 0, 0], ["Bi", "2d", 0, 0.5, 0.5]], "relaxed_in": "r²SCAN+rVV10", "before_relaxation": {"source": "a calculated one from the Alexandria database", "space_group": "C2/m", "cell": {"a": 6.149, "b": 4.239, "c": 4.629, "beta": 111.88}, "sites": [["Mg", "2a", 0, 0, 0], ["Bi", "2d", 0, 0.5, 0.5]]}}, "notes_on_the_results": {"notes": ["DFT reaches this structure both by itself and after a learned potential has taken the relaxation's first steps. No distortion of lower symmetry was looked for, except any that an order of spins or orbitals brings, so the crystal may be unstable against one.", "Another structure of this formula, one from Alexandria in space group P2_12_12_1, lies 36 meV per atom below the crystal. That structure has a formation energy of −0.188 eV per atom and 29.7 Å³ per atom, and is listed with 16 atoms in its primitive cell. On its own mesh of k-points, that structure's gap is 0.4 eV in r²SCAN+rVV10 (a full calculation, which looks between those k-points, may find it up to 1 eV narrower, or closed).", "No moments survive from a start with parallel spins."], "on_the_method": {"known_error": "On compounds with a large volume per atom in our tests, it missed measured formation enthalpies by 0.06 eV per atom and volumes by 1.7% on average. Its competing phases and elements may have used any of our builds. Put on one zero, their energies agreed within 0.13 meV per atom in nine of ten, but about one magnetic run in fifty ended in another state."}}, "run_times": {"relaxation_and_ground_state": ["The learned potential PET-MAD, first guess at the structure, which DFT may not use (2 atoms): 11 s on 4 vCPUs (Intel Xeon).", "r²SCAN+rVV10 single point, 4 runs (2 atoms): from 7 s (160 k-points, spin-polarised) to 13 s (980 k-points, light settings) on 4 vCPUs (Intel Xeon), summing to 41 s.", "r²SCAN+rVV10 relaxation, 2 runs (2 atoms, 6 steps): 12 s (1,536 k-points) and 18 s (3,872 k-points) on 16 vCPUs (Intel Xeon).", "r²SCAN+rVV10 relaxation (2 atoms, 700 k-points, 5 steps): 15 s on 4 vCPUs (Intel Xeon).", "r²SCAN+rVV10 single point with band energies (2 atoms, 896 k-points, bands at 1,040 k-points): 13 s on 4 vCPUs (Intel Xeon).", "r²SCAN+rVV10 single point with density of states (2 atoms, 2,700 k-points): 10 s on 16 vCPUs (Intel Xeon).", "r²SCAN+rVV10+SOC single point with density of states (2 atoms, 2,700 k-points): 30 s on 16 vCPUs (Intel Xeon).", "Together these used 24 vCPU-minutes."]}}